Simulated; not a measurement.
{"formula": "SrCaCuGe2Si", "space_group": "Fmmm", "property": "optical response and colour of a metal", "method": {"name": "r²SCAN", "program": "dft", "known_error": "In our tests on 21 metals, its reflectance near 633 nm missed the measured one by 4 percentage points in the median, but by 19 to 28 in copper, TiN and AuAl₂, and in an earlier test by 38 in VN."}, "notes": ["The spectrum is that of independent particles, without local fields or spin–orbit coupling. The free electrons' damping isn't calculated, but taken as 0.1 eV. The transitions between bands are smeared by 0.1 eV, and their lifetimes, which would smooth peaks and dips, are left out.", "A reflectance is a flat surface's at normal incidence, and the colour is that of its mirror reflection in daylight. They and ε are means over polarisations. The film is free-standing and has that mean ε, and the sunlight is AM1.5G. The sphere is far smaller than the wavelength, and a value for a range is a mean over photon energy.", "The lowest plasmon is taken as the first energy at which ε₁ rises through zero with an ε₂ under 2, or under 5 if that zero is sharp. The strongest peak of energy loss can lie far higher. Over 8 eV ε₁ often grazes zero, so the plasmon can be many eV wide, and another zero could have counted. Its energy hasn't been tested against measurement."], "values": {"unscreened_plasma_energy_of_free_electrons_eV": 1.84, "least_unscreened_plasma_energy_over_polarisations_eV": 1.43, "polarisation_of_plasmon_and_onset": "along a", "lowest_plasmon_eV": 13.43, "interband_onset_eV": null, "reflectance_percent": {"450 nm": 47, "550 nm": 44, "633 nm": 43, "650 nm": 42}, "permittivity_at_633_nm": {"ε1": 16, "ε2": 16}, "interband_ε2": {"0.5 eV": 15, "0.75 eV": 21, "1 eV": 15, "1.25 eV": 9.3, "1.5 eV": 7.2, "2 eV": 18, "3 eV": 12, "5 eV": 7.2}, "colour_CIELAB": {"L*": 73, "a*": -1, "b*": -2, "C*": 3}, "sunlight_absorbed_by_an_opaque_piece_percent": 58, "daylight_through_a_10_nm_film_percent": 23, "width_of_hyperbolic_range_eV": 0.0, "absorption_of_a_small_sphere_in_water_um2_per_um3": {"400 to 700 nm": 11, "700 to 1350 nm": 5.5}, "mean_interband_ε2_from_800_to_2500_nm": 14}, "structure": {"cell": {"a": 8.247, "b": 9.026, "c": 14.378}, "sites": [["Sr", "8f", 0.25, 0.25, 0.25], ["Ca", "8h", 0, 0.2432, 0], ["Cu", "8i", 0, 0, 0.329], ["Ge", "16n", 0.244, 0, 0.4152], ["Si", "8i", 0, 0, 0.1673]], "relaxed_in": "r²SCAN", "starting_structure": "a calculated one from the Open Quantum Materials Database"}, "ground_state": {"method": "r²SCAN", "program": "dft", "energy_above_hull_meV_per_atom": 27, "magnetic_order": "none"}, "notes_on_the_results": {"notes": ["The free electrons' plasma energy is 1.84 eV (2.1 along a, 1.4 along b and 1.9 along c). The plasmon is given for light polarised along a, where the crystal conducts best. That polarisation's ε₁ first rises through zero at 0.40 eV, but with an ε₂ of 16 that is too damped to count as a plasmon. The lowest zero that is sharp, or has little loss, is the plasmon at 13.43 eV.", "Up to 8 eV, the mean ε₂ of the transitions between bands has local peaks of 22 at 0.8 eV and 19 at 2.2 eV. For light polarised along a, the ε₂ of the transitions between bands is already over 1 at 0.3 eV, the lowest energy that is looked at, so no onset is given. A clear window, in which it stays under 1 just above the plasmon, is looked for only where the plasmon lies under 5 eV.", "At 633 nm, by axis, ε is 19 + 23i along a, 5.9 + 4.8i along b and 23 + 22i along c. Depending on the polarisation, it reflects 51% along a, 25% along b and 52% along c, a contrast of 27 points.", "Between 0.5 and 5 eV, a small sphere of it in water absorbs with its most prominent peak at 1.27 eV, where its cross-section for each volume is 6.6 μm² per μm³ and ε is 1.8 + 8.6i for the polarisation that absorbs most. By 5 eV that cross-section has risen further, to 67. The sphere's plasmon needs ε₁ near −3.5 and a small ε₂.", "From 3.41 eV to 6.41 eV, ε₁ is negative for one polarisation and positive for another, and that is the widest of several such stretches. But to count as hyperbolic it has to be larger in size than ε₂ in both, and no such range is 0.05 eV wide. Within that stretch it comes nearest at 3.92 eV, where ε is −3.7 + 11i along a, 4.2 + 9.0i along b and −2.9 + 11i along c."]}, "run_times": {"this_property": ["r²SCAN single point with independent-particle optics (12 atoms, 243 k-points, 168 bands, k·p interpolation between the k-points): 2.9 min on 4 vCPUs (Intel Xeon)."]}}